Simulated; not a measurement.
{"formula": "Zn2SnF6", "space_group": "P-31m", "property": "refractive index and optical absorption", "method": {"name": "r²SCAN by independent particles, moved to HSE06's gap, without excitons, local fields, phonons or spin–orbit coupling", "program": "dft", "known_error": "In our tests on 54 crystals with direct gaps over 1.2 eV, it missed the refractive index measured below the gap by 3% on average, while Abbe numbers were about a quarter too high, and absorption near the edge was often only half the measured."}, "notes": ["The onsets rest on HSE06's gap, which is too narrow in such halides, and leave out excitons, which lower a real edge and so take back part of that error. In our tests on five, that gap lay from 1.5 eV under the measured edge of absorption to 0.3 above it.", "The remaining notes are on the crystal's structure and ground state.", "The gap of a halide in r²SCAN is typically 25 to 35% too narrow, by our tests."], "structure": {"cell": {"a": 5.332, "c": 5.109}, "sites": [["Zn", "2c", "1/3", "2/3", 0], ["Sn", "1b", 0, 0, 0.5], ["F", "6k", 0.3628, 0, 0.2165]], "relaxed_in": "r²SCAN", "starting_structure": "a calculated one from the Alexandria database"}, "values": {"refractive_index_at_long_wavelengths": 1.67, "electronic_permittivity": 2.8, "refractive_index_at_589_nm": 1.71, "birefringence_at_long_wavelengths": 0.004, "birefringence_at_589_nm": 0.005, "abbe_number": 28, "onset_of_direct_absorption_at_1_per_μm_eV": 4.93, "onset_above_band_gap_eV": 0.45, "onset_of_direct_absorption_at_10_per_μm_eV": 5.27, "direct_absorption_at_589_nm_per_μm": 0, "efficiency_of_an_ideal_solar_cell_0.5_μm_thick_by_direct_absorption_percent": 0.0}, "ground_state": {"method": "r²SCAN", "program": "dft", "energy_above_hull_meV_per_atom": 47, "magnetic_order": "none"}, "notes_on_the_results": {"notes": ["Every transition is moved up by 0.91 eV, which makes the least direct gap 4.93 eV, as in HSE06. The band gap in HSE06 is 4.48 eV, and without phonons nothing is absorbed between the two.", "The transition across r²SCAN's least direct gap, at A, is allowed: its Kane energy 2|p|²/m is 2.91 eV, as a mean over polarisations (0.00 across c and 8.7 along c).", "Some polarisation reaches 1 per μm at 4.93 eV, and at 5.24 eV all of them do, a spread of 0.31 eV. By axis, it is first reached at 5.24 eV across c and 4.93 eV along c.", "Up to 12 eV, the mean ε₂, smoothed, has peaks of 3.3 at 5.7 eV, 3.0 at 6.7 eV and 2.2 at 8.7 eV."]}, "run_times": {"this_property": ["HSE06 single point with band energies (9 atoms, 4×4×4 k-mesh, bands at 2 k-points): 14 s on 16 vCPUs (AMD EPYC).", "r²SCAN single point with independent-particle optics, 2 runs (9 atoms, 150 k-points): 8 s (1 k-point for the optics, 17 empty bands) and 1.8 min (28 empty bands) on 4 vCPUs (AMD EPYC).", "Together these used 11 vCPU-minutes."]}}